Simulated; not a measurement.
{"series": "Ions by the loss of Ph from AsPhX2, in the gas", "what_changes": "the ligand X", "about": "These values are gathered from the members' own records, and the series may have further members that aren't given here. A pair of members is compared in the methods that have both. The methods disagree on it if two put it in opposite orders, each by more than any stated margin, and it's otherwise too close to tell if one is within that margin. Signs are counted likewise. A percentage is null where the mean size is within the margin. Agreement between methods doesn't show that they're right.", "quantities": [{"quantity": "the threshold at 0 K of dissociative attachment, with the electron on what is lost, in eV", "methods_and_checks": ["A threshold is the least energy that an electron has to bring for the parts at rest, with no barrier or resonance calculated, and a negative one means that the step gives out energy. Single points in PySCF, in a triple-zeta basis with diffuse functions (quadruple zeta for CCSD(T)), on ωB97X-D3(BJ) structures, with a shared spin–orbit shift and, unless the value is vertical, zero-point energy. A member may never have been made. Each ion has the lowest form that any start reached. Other isomers weren't searched for, and may lie lower. Thresholds of attachment aren't checked against measurements."], "members": [{"member": "e⁻ + AsH2Ph → AsH2 + Ph⁻ (X = H)", "ωB97M-V": 1.98, "PBE0-D3(BJ)": 2.13, "r²SCAN-D4": 2.02, "B2GP-PLYP-D3(BJ)": 2.09, "CCSD(T)": 1.99}, {"member": "e⁻ + AsMe2Ph → AsMe2 + Ph⁻ (X = Me)", "ωB97M-V": 2.1, "PBE0-D3(BJ)": 2.22, "r²SCAN-D4": 2.1, "B2GP-PLYP-D3(BJ)": 2.21, "CCSD(T)": 2.15}, {"member": "e⁻ + AsPhCl2 → AsCl2 + Ph⁻ (X = Cl)", "ωB97M-V": 1.97, "PBE0-D3(BJ)": 2.1, "r²SCAN-D4": 2.0, "B2GP-PLYP-D3(BJ)": 2.11, "CCSD(T)": 2.03}], "agreement": {"margin": 0.05, "all methods": {"on_each_member's_sign": {"agree": 3, "disagree": 0}, "on_each_pair's_order": {"agree": 2, "disagree": 0, "too_close_to_tell": 1}}, "PBE0-D3(BJ) against ωB97M-V": {"on_each_member's_sign": {"agree": 3, "disagree": 0}, "on_each_pair's_order": {"agree": 2, "disagree": 0, "too_close_to_tell": 1}, "mean_difference": 0.133, "mean_absolute_difference_as_percent_of_the_mean_size": 6.6, "mean_absolute_difference_in_changes_between_members_as_percent_of_their_mean_size": 23.1}, "r²SCAN-D4 against ωB97M-V": {"on_each_member's_sign": {"agree": 3, "disagree": 0}, "on_each_pair's_order": {"agree": 2, "disagree": 0, "too_close_to_tell": 1}, "mean_difference": 0.0233, "mean_absolute_difference_as_percent_of_the_mean_size": 1.2, "mean_absolute_difference_in_changes_between_members_as_percent_of_their_mean_size": 30.8}, "B2GP-PLYP-D3(BJ) against ωB97M-V": {"on_each_member's_sign": {"agree": 3, "disagree": 0}, "on_each_pair's_order": {"agree": 2, "disagree": 0, "too_close_to_tell": 1}, "mean_difference": 0.12, "mean_absolute_difference_as_percent_of_the_mean_size": 6.0, "mean_absolute_difference_in_changes_between_members_as_percent_of_their_mean_size": 23.1}, "CCSD(T) against ωB97M-V": {"on_each_member's_sign": {"agree": 3, "disagree": 0}, "on_each_pair's_order": {"agree": 2, "disagree": 0, "too_close_to_tell": 1}, "mean_difference": 0.04, "mean_absolute_difference_as_percent_of_the_mean_size": 2.0, "mean_absolute_difference_in_changes_between_members_as_percent_of_their_mean_size": 38.5}}}, {"quantity": "the threshold at 0 K of dissociative ionisation, in eV", "methods_and_checks": ["A threshold is the least energy that an electron has to bring for the parts at rest, with no barrier or resonance calculated, and a negative one means that the step gives out energy. Single points in PySCF, in a triple-zeta basis with diffuse functions (quadruple zeta for CCSD(T)), on ωB97X-D3(BJ) structures, with a shared spin–orbit shift and, unless the value is vertical, zero-point energy. A member may never have been made. Each ion has the lowest form that any start reached. Other isomers weren't searched for, and may lie lower. The check that follows covers only the members that are marked as within it. On 16 measured thresholds of dissociative ionisation (of halomethanes, three hydrides and three carbonyls), ωB97M-V is off by a mean of 0.25 eV (2.1%), which passes the limit of 3% that was set beforehand, as do its trends."], "members": [{"member": "e⁻ + AsH2Ph → AsH2⁺ + Ph + 2 e⁻ (X = H)", "ωB97M-V": 12.41, "PBE0-D3(BJ)": 12.54, "r²SCAN-D4": 12.54, "B2GP-PLYP-D3(BJ)": 12.5, "CCSD(T)": 12.46}, {"member": "e⁻ + AsMe2Ph → AsMe2⁺ + Ph + 2 e⁻ (X = Me)", "ωB97M-V": 10.99, "PBE0-D3(BJ)": 10.99, "r²SCAN-D4": 10.91, "B2GP-PLYP-D3(BJ)": 11.1, "CCSD(T)": 11.13}, {"member": "e⁻ + AsPhCl2 → AsCl2⁺ + Ph + 2 e⁻ (X = Cl)", "ωB97M-V": 11.7, "PBE0-D3(BJ)": 11.69, "r²SCAN-D4": 11.51, "B2GP-PLYP-D3(BJ)": 11.78, "CCSD(T)": 11.76}], "agreement": {"margin": 0.05, "all methods": {"on_each_member's_sign": {"agree": 3, "disagree": 0}, "on_each_pair's_order": {"agree": 3, "disagree": 0}}, "PBE0-D3(BJ) against ωB97M-V": {"on_each_member's_sign": {"agree": 3, "disagree": 0}, "on_each_pair's_order": {"agree": 3, "disagree": 0}, "mean_difference": 0.04, "mean_absolute_difference_as_percent_of_the_mean_size": 0.4, "mean_absolute_difference_in_changes_between_members_as_percent_of_their_mean_size": 9.9}, "r²SCAN-D4 against ωB97M-V": {"on_each_member's_sign": {"agree": 3, "disagree": 0}, "on_each_pair's_order": {"agree": 3, "disagree": 0}, "mean_difference": -0.0467, "mean_absolute_difference_as_percent_of_the_mean_size": 1.1, "mean_absolute_difference_in_changes_between_members_as_percent_of_their_mean_size": 22.5}, "B2GP-PLYP-D3(BJ) against ωB97M-V": {"on_each_member's_sign": {"agree": 3, "disagree": 0}, "on_each_pair's_order": {"agree": 3, "disagree": 0}, "mean_difference": 0.0933, "mean_absolute_difference_as_percent_of_the_mean_size": 0.8, "mean_absolute_difference_in_changes_between_members_as_percent_of_their_mean_size": 2.1}, "CCSD(T) against ωB97M-V": {"on_each_member's_sign": {"agree": 3, "disagree": 0}, "on_each_pair's_order": {"agree": 3, "disagree": 0}, "mean_difference": 0.0833, "mean_absolute_difference_as_percent_of_the_mean_size": 0.7, "mean_absolute_difference_in_changes_between_members_as_percent_of_their_mean_size": 6.3}}}, {"quantity": "the threshold at 0 K of dissociative attachment, with the electron on what remains, in eV", "methods_and_checks": ["A threshold is the least energy that an electron has to bring for the parts at rest, with no barrier or resonance calculated, and a negative one means that the step gives out energy. Single points in PySCF, in a triple-zeta basis with diffuse functions (quadruple zeta for CCSD(T)), on ωB97X-D3(BJ) structures, with a shared spin–orbit shift and, unless the value is vertical, zero-point energy. A member may never have been made. Each ion has the lowest form that any start reached. Other isomers weren't searched for, and may lie lower. Thresholds of attachment aren't checked against measurements."], "members": [{"member": "e⁻ + AsH2Ph → AsH2⁻ + Ph (X = H)", "ωB97M-V": 1.92, "PBE0-D3(BJ)": 1.88, "r²SCAN-D4": 1.71, "B2GP-PLYP-D3(BJ)": 2.02, "CCSD(T)": 1.89}, {"member": "e⁻ + AsMe2Ph → AsMe2⁻ + Ph (X = Me)", "ωB97M-V": 2.58, "PBE0-D3(BJ)": 2.56, "r²SCAN-D4": 2.38, "B2GP-PLYP-D3(BJ)": 2.67, "CCSD(T)": 2.56}, {"member": "e⁻ + AsPhCl2 → AsCl2⁻ + Ph (X = Cl)", "note": "The methods disagree on the spin of AsCl2⁻: the triplet is lower in r²SCAN-D4, by up to 0.04 eV. The relaxed AsCl2⁻ is taken as the singlet in every method.", "ωB97M-V": 1.33, "PBE0-D3(BJ)": 1.36, "r²SCAN-D4": 1.24, "B2GP-PLYP-D3(BJ)": 1.47, "CCSD(T)": 1.36}], "agreement": {"margin": 0.05, "all methods": {"on_each_member's_sign": {"agree": 3, "disagree": 0}, "on_each_pair's_order": {"agree": 3, "disagree": 0}}, "PBE0-D3(BJ) against ωB97M-V": {"on_each_member's_sign": {"agree": 3, "disagree": 0}, "on_each_pair's_order": {"agree": 3, "disagree": 0}, "mean_difference": -0.01, "mean_absolute_difference_as_percent_of_the_mean_size": 1.5, "mean_absolute_difference_in_changes_between_members_as_percent_of_their_mean_size": 5.6}, "r²SCAN-D4 against ωB97M-V": {"on_each_member's_sign": {"agree": 3, "disagree": 0}, "on_each_pair's_order": {"agree": 3, "disagree": 0}, "mean_difference": -0.167, "mean_absolute_difference_as_percent_of_the_mean_size": 8.6, "mean_absolute_difference_in_changes_between_members_as_percent_of_their_mean_size": 9.6}, "B2GP-PLYP-D3(BJ) against ωB97M-V": {"on_each_member's_sign": {"agree": 3, "disagree": 0}, "on_each_pair's_order": {"agree": 3, "disagree": 0}, "mean_difference": 0.11, "mean_absolute_difference_as_percent_of_the_mean_size": 5.7, "mean_absolute_difference_in_changes_between_members_as_percent_of_their_mean_size": 4.0}, "CCSD(T) against ωB97M-V": {"on_each_member's_sign": {"agree": 3, "disagree": 0}, "on_each_pair's_order": {"agree": 3, "disagree": 0}, "mean_difference": -0.00667, "mean_absolute_difference_as_percent_of_the_mean_size": 1.4, "mean_absolute_difference_in_changes_between_members_as_percent_of_their_mean_size": 4.8}}}]}